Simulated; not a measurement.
{"formula": "Nd7VO4Se8", "space_group": "Pbam", "property": "relaxed structure and formation energy", "method": {"name": "r²SCAN", "program": "our DFT code", "known_error": "On compounds of trivalent lanthanides with 4f in the core in our tests, it missed measured volumes by 1.5% and five formation enthalpies by 0.1 eV per atom on average. Its competing phases and elements may have used any of our builds. Put on one zero, their energies agreed within 0.13 meV per atom in nine of ten, but about one magnetic run in fifty ended in another state."}, "notes": ["A learned potential took the relaxation's first steps, and DFT finished it. No distortion of lower symmetry was looked for, except any that an order of spins or orbitals brings, so the crystal may be unstable against one.", "The hull is built from a list of measured and predicted phases of these elements, in the same method. Most of those were relaxed by a learned potential and then loosely by DFT, which in a few left the potential's cell as it was.", "A label such as Nd1 counts that element's sites, in the structure's order.", "Our list of phases has no other structure of this formula, so none was compared.", "Nd is calculated as trivalent, with its 4f electrons held in the core, so their moment and levels are left out. Its PAW file is pslibrary's, regenerated with an added f projector that was set by agreement with VASP.", "Holding 4f in the core leaves false steps in formation energy from one lanthanide to the next. In our tests against measurement, and relative to La₂O₃, the sesquioxides in plain r²SCAN are bound too weakly by 0.4 eV for each Pr, 0.25 for Nd and 0.1 for Sm, and too strongly by up to 0.1 for Tb to Er and 0.2 for Tm. Gd's and Lu's, with 4f in the valence, are 0.15 and 0.2 too weak on that scale. The steps are smaller in alloys. The energy above the hull mostly cancels these steps. A frozen 4f shell overstates the lanthanides' contraction. In our r²SCAN tests against measured cells, insulators' volumes were typically 2% too large with Pr or Nd and 1 to 2% too small with Dy to Tm, against 0.5% too large with Y, La or Lu.", "r²SCAN can choose the wrong magnetic order, or give one to a crystal that really has none."], "caution": "Some of these results are doubtful; see the notes after them.", "structure": {"cell": {"a": 14.449, "b": 15.727, "c": 4.035}, "sites": [["Nd", "2a", 0, 0, 0], ["Nd", "4g", 0.2098, 0.3822, 0], ["Nd", "4h", 0.0066, 0.3117, 0.5], ["Nd", "4h", 0.2194, 0.1635, 0.5], ["V", "2c", 0, 0.5, 0], ["O", "4g", 0.0446, 0.3836, 0], ["O", "4h", 0.1722, 0.3121, 0.5], ["Se", "4g", 0.0696, 0.1731, 0], ["Se", "4g", 0.1566, 0.7351, 0], ["Se", "4h", 0.1176, 0.531, 0.5], ["Se", "4h", 0.1455, 0.9719, 0.5]], "relaxed_in": "r²SCAN", "before_relaxation": {"source": "a measured one from the Crystallography Open Database", "space_group": "Pbam", "cell": {"a": 14.342, "b": 15.553, "c": 3.995}, "sites": [["Nd", "2a", 0, 0, 0], ["Nd", "4g", 0.2102, 0.3828, 0], ["Nd", "4h", 0.006, 0.3101, 0.5], ["Nd", "4h", 0.2199, 0.1635, 0.5], ["V", "2c", 0, 0.5, 0], ["O", "4g", 0.0434, 0.3822, 0], ["O", "4h", 0.1726, 0.3116, 0.5], ["Se", "4g", 0.0704, 0.1722, 0], ["Se", "4g", 0.1554, 0.7352, 0], ["Se", "4h", 0.1185, 0.531, 0.5], ["Se", "4h", 0.1454, 0.9711, 0.5]]}}, "values": {"formation_energy_eV_per_atom": -2.616, "energy_above_hull_meV_per_atom": 0, "band_gap_eV": 0.69, "gap_is_direct": true, "least_direct_gap_eV": 0.69, "density_g_per_cm3": 6.36, "volume_Å3_per_atom": 22.92, "magnetic_order_without_4f_moments": "ferromagnetic", "kind_of_order_is_decided_in_this_method": false, "net_moment_without_4f_moments_μB_per_formula_unit": 2.0, "dimensions_of_bonding": 3, "is_polar": false, "nearest_neighbours_Å": {"V–O": 1.94, "Nd–O": 2.36, "V–Se": 2.68, "Nd–Se": 2.9}, "neighbours": {"Nd1": "6 Se (2 at 2.90 and 4 at 2.95 Å) [NdSe₆ octahedron, angles 84 to 96°]", "Nd2 and Nd3": "3 O at 2.36 to 2.39 Å and 5 Se at 3.01 to 3.37 Å [1 more Se at 3.81 to 3.86 Å]", "Nd4": "1 O at 2.43 Å and 6 Se at 2.92 to 3.20 Å", "V": "2 O at 1.94 Å (180° apart) and 4 Se at 2.68 Å [VO₂Se₄ octahedron, angles 82 to 98°]", "O1": "1 V at 1.94 Å and 3 Nd (2 at 2.38 and 1 at 2.39 Å)", "O2": "4 Nd (2 at 2.36, 1 at 2.39 and 1 at 2.43 Å)", "Se1": "5 Nd (1 at 2.90, 2 at 2.96 and 2 at 3.11 Å)", "Se2": "5 Nd (2 at 2.92, 1 at 3.01 and 2 at 3.19 Å)", "Se3": "2 V at 2.68 Å (98° apart) and 4 Nd (1 at 3.06, 1 at 3.14 and 2 at 3.37 Å)", "Se4": "5 Nd (2 at 2.95, 1 at 3.20 and 2 at 3.23 Å)"}, "shortest_distances_of_other_pairs_Å": {"Nd–V": 3.55, "Nd–Nd": 3.73}, "lowest_mixture_of_other_formulas": [{"formula": "Nd2Se3", "space_group": "Pnma", "share_of_atoms": 0.562, "formation_energy_eV_per_atom": -2.213, "structure_is_by_analogy": true}, {"formula": "Nd2O2Se", "space_group": "P-3m1", "share_of_atoms": 0.312, "formation_energy_eV_per_atom": -3.303, "structure_is_from": "the Materials Project"}, {"formula": "V2O3", "space_group": "C2/c", "share_of_atoms": 0.125, "formation_energy_eV_per_atom": -2.653, "structure_is_from": "the Materials Project"}], "energy_above_that_mixture_meV_per_atom": -7}, "measured": ["Measured at an unlisted temperature: a = 14.342 Å, b = 15.553 Å and c = 3.995 Å (Tougait and Ibers, Journal of Solid State Chemistry 154, 564, 2000; COD 1526840). The relaxed volume is 2.9% larger. In the measured cell, the relaxed fractional coordinates put every atom within 0.03 Å of its measured place.", "Measured: volume 22.28 Å³/atom (diffraction)."], "notes_on_the_results": {"notes": ["Through its 0 to 3 O and 5 to 6 Se, each Nd shares faces with 0 to 4 Nd and 0 to 1 V, edges with 2 to 8 Nd and 0 to 2 V, and corners with 4 to 10 Nd and 0 to 2 V. Through its 2 O and 4 Se, V shares faces with 2 Nd, edges with 4 Nd and 2 V, and corners with 8 Nd.", "The formation energy is relative to double hcp Nd, bcc V, O₂ molecules and trigonal Se.", "The relaxed crystal is itself among the listed phases, one from the Materials Project, and the Materials Project or the COD lists a sample in its space group.", "The magnetic order is undecided, since the lowest states are too close to rank with confidence.", "The band gap is direct, at the zone-boundary point k = (0, 0, 0.5). Both edges of the gap belong to the majority spin. The valence bands are as high at the zone-boundary point k = (0.5, 0.5, 0.5), to within 0.01 eV. Here k is in the reciprocal axes of the conventional cell.", "Without a U, the gap in r²SCAN of a compound with moments on an open d shell can be several times too narrow."]}, "run_times": {"relaxation_and_ground_state": ["The learned potential PET-OMat, first guess at the structure, which DFT may not use (40 atoms): 14 s on 4 vCPUs (Intel Xeon).", "Our DFT code, r²SCAN single point, 9 runs: from 26 s (40 atoms, 12 k-points, light settings) to 5.0 min (40 atoms, 64 k-points, spin-polarised) on 4 vCPUs, summing to 19 min.", "Our DFT code, r²SCAN single point, 3 runs (spin-polarised): from 69 s (40 atoms, 48 k-points) to 7.5 min (160 atoms, 16 k-points) on 16 vCPUs, summing to 10 min.", "Our DFT code, r²SCAN single point, 3 runs (spin-polarised): from 5 s (40 atoms, 60 k-points) to 5 s (80 atoms, 8 k-points, light settings) on one H100 GPU, summing to 16 s.", "Our DFT code, r²SCAN relaxation (40 atoms, 24 k-points, spin-polarised, 6 steps): 2.8 min on 4 vCPUs (Intel Xeon 6975P-C).", "Our DFT code, r²SCAN single point with band energies (40 atoms, 64 k-points, bands at 57 k-points, spin-polarised): 3.2 min on 16 vCPUs (AMD EPYC).", "Our DFT code, r²SCAN single point with band energies (40 atoms, 64 k-points, bands at 22 k-points, spin-polarised): 6 s on one H100 GPU.", "Together these used 5.0 vCPU-hours and 23 s of an H100."]}}